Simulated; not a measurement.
{"material": "amorphous Si₆₇N₃₃ at 2.591 g/cm³", "family": "covalent amorphous films", "design": {"base": "Si", "second": "N", "second_percent": 33, "third": null, "third_percent": 0, "fourth": null, "fourth_percent": 0, "packing": 98}, "nominal_atomic_percent": {"N": 33.0, "Si": 67.0}, "method": "One cell of this glass, which learned potentials quenched from the melt and DFT then relaxed. One cell's values scatter about the glass's. Springs hindered gas molecules from forming while it was hot, and where there is Si they also hinder any O from bonding to C or H. The density is an input. So fast a quench leaves far more dangling bonds than a real film has, and the composition may really crystallise or unmix. VASP then calculated the cells in r²SCAN+rVV10 at one k-point, without spin. A cell counts as relaxed if no force is over 0.15 eV/Å. A learned potential proposes how the ions follow a strain or a field, and directions in which it slides are pinned. That can leave one cell's modulus a fifth too high. The moduli are Voigt's averages, an upper bound. Neighbours are counted within 0.4 Å of the sum of their covalent radii but not across four-membered rings, and their means are over the atoms other than hydrogen. The mean bond length averages each kind of bond's median, and leaves out bonds to hydrogen. The formation energy is from the elements' crystals and molecules, whose runs had their own cutoff and k-meshes, with no correction. The electrons' responses are plain r²SCAN's. The spectrum is of independent electrons on a finer mesh, with the empty bands raised by HSE06's shift. The index is at 633 nm, from ε∞ in a finite field, with that spectrum's dispersion. A defect's absorption can pull a cell's index below √ε∞.", "check_against_measurements": {"summary": "Against measurements on deposited films, at their measured densities, this method's mean error, and its root-mean-square error in a change, were: Young's modulus 15% high and 31% (9 cases, and 4 with no value); index 31% high and 76% (10 cases, and 7 with no value); dielectric constant κ 4% low and 23% (13 cases, and 1 with no value). Over amorphous materials of all sorts, they were 1% high and 2% for 50 bond lengths, and 1% high and 13% for 53 coordination numbers. The index did no better than predicting no change. No formation energy or thermal conductivity was compared.", "properties": {"Young's modulus": {"bar": "missed, with an error in a change of 31%, against a bar of 22% and 143% for predicting no change", "least_change_taken_as_resolved": "37%"}, "dielectric constant κ": {"bar": "missed, with an error in a change of 23%, against a bar of 15% and 40% for predicting no change", "least_change_taken_as_resolved": "27%"}, "mean bond length": {"bar": "missed, with an error in a change of 2.7% among films, against a bar of 2% and 22% for predicting no change", "least_change_taken_as_resolved": "4%"}, "mean coordination number": {"bar": "missed, with an error in a change of 13% (15% among films), against a bar of 10% and 69% for predicting no change", "least_change_taken_as_resolved": "17%"}}, "failed": {"refractive index": "an error in a change of 76%, against a bar of 3.5% and 18% for predicting no change"}}, "atoms_in_the_cell": {"N": 32, "Si": 65}, "density_g_per_cm3": 2.591, "youngs_modulus_gpa": 160.854, "mean_coordination": 3.588, "mean_bond_length_angstrom": 2.028, "formation_energy_ev_per_atom": -0.449, "pressure_gpa": -1.708, "bulk_modulus_gpa": 104.352, "shear_modulus_gpa": 64.699, "hse06_gap_between_levels_at_gamma_ev": 0.463, "failures": ["It gave no response to a field. Its ε∞ was very uneven or far too large, as a level in the gap can make it, and is left out."], "structure_from_the_learned_potential": {"cubic_cell_side_angstrom": 11.337, "positions_angstrom": {"N": [[10.576, 0.271, 9.172], [3.659, 8.511, 7.918], [4.052, 9.758, 10.803], [4.135, 9.515, 2.274], [6.482, 10.022, 3.78], [10.658, 0.89, 0.729], [1.717, 9.259, 0.858], [3.972, 11.283, 8.298], [8.029, 0.592, 2.428], [10.686, 8.986, 2.291], [2.27, 7.57, 10.076], [1.875, 10.138, 6.465], [1.698, 10.006, 9.236], [0.195, 7.016, 0.415], [4.989, 7.38, 0.738], [10.662, 9.355, 7.706], [4.376, 4.72, 1.29], [6.425, 3.009, 2.194], [8.332, 0.026, 10.879], [2.776, 1.107, 5.097], [5.674, 1.263, 4.228], [1.752, 10.209, 3.596], [3.795, 3.194, 3.496], [11.141, 8.951, 5.042], [10.71, 9.652, 10.755], [6.393, 10.14, 9.309], [6.644, 11.165, 6.536], [1.188, 7.462, 7.27], [10.502, 0.058, 3.659], [6.477, 9.908, 0.886], [2.872, 5.595, 8.313], [4.307, 10.269, 5.002]], "Si": [[2.527, 7.279, 8.4], [10.179, 5.361, 9.104], [6.288, 6.155, 8.108], [11.312, 10.034, 9.149], [8.451, 6.879, 8.528], [4.538, 3.237, 6.694], [6.17, 5.61, 4.135], [7.553, 1.603, 10.714], [0.586, 8.965, 6.557], [2.841, 10.063, 7.901], [0.915, 3.792, 1.513], [2.063, 3.583, 3.515], [5.15, 8.023, 7.138], [7.054, 1.805, 3.28], [2.765, 7.046, 3.473], [10.362, 3.267, 2.854], [9.019, 8.755, 7.289], [3.682, 6.323, 1.373], [1.7, 2.455, 9.331], [1.776, 6.36, 11.252], [0.066, 8.723, 0.743], [2.448, 9.195, 10.61], [0.038, 9.914, 3.624], [4.957, 9.208, 3.766], [7.495, 2.775, 8.749], [6.538, 6.585, 0.432], [7.425, 10.282, 2.366], [8.611, 2.305, 5.013], [0.15, 6.052, 7.273], [2.659, 10.741, 5.015], [5.846, 11.084, 5.011], [10.023, 11.274, 10.789], [9.125, 4.799, 1.635], [6.506, 4.685, 6.319], [7.441, 3.433, 0.793], [6.802, 9.772, 7.611], [10.073, 6.199, 11.318], [9.797, 1.025, 2.339], [9.936, 0.917, 7.663], [7.736, 6.448, 2.495], [1.511, 5.519, 4.716], [1.312, 2.1, 5.176], [0.733, 1.891, 0.281], [5.183, 1.72, 10.494], [9.6, 8.09, 5.043], [7.686, 1.191, 6.957], [2.469, 9.166, 2.428], [9.803, 3.344, 7.943], [6.383, 4.731, 10.168], [5.088, 4.04, 2.706], [8.295, 7.741, 10.698], [4.4, 3.926, 11.051], [8.824, 4.294, 6.067], [2.49, 4.636, 9.802], [4.858, 10.858, 9.743], [10.426, 5.842, 5.219], [8.988, 8.543, 2.781], [4.202, 2.067, 4.728], [4.941, 9.127, 0.819], [0.835, 3.201, 7.254], [7.412, 9.918, 10.73], [3.883, 1.722, 8.513], [10.581, 1.044, 5.153], [2.629, 4.716, 6.793], [4.702, 7.233, 4.858]]}}, "structure_relaxed_by_dft": {"cubic_cell_side_angstrom": 11.337, "positions_angstrom": {"N": [[10.557, 0.245, 9.153], [3.65, 8.523, 7.918], [4.036, 9.745, 10.81], [4.126, 9.521, 2.279], [6.472, 10.029, 3.777], [10.659, 0.918, 0.687], [1.706, 9.251, 0.862], [3.959, 11.299, 8.303], [8.034, 0.604, 2.415], [10.666, 8.985, 2.287], [2.262, 7.565, 10.072], [1.857, 10.127, 6.466], [1.685, 9.996, 9.234], [0.197, 7.002, 0.407], [4.972, 7.383, 0.739], [10.651, 9.29, 7.713], [4.383, 4.727, 1.298], [6.439, 3.02, 2.205], [8.316, 0.025, 10.874], [2.767, 1.128, 5.124], [5.666, 1.26, 4.225], [1.74, 10.223, 3.601], [3.812, 3.191, 3.487], [11.137, 8.945, 5.041], [10.703, 9.65, 10.763], [6.37, 10.138, 9.321], [6.612, 11.164, 6.558], [1.197, 7.409, 7.256], [10.499, 0.065, 3.642], [6.467, 9.904, 0.894], [2.926, 5.6, 8.313], [4.289, 10.27, 4.998]], "Si": [[2.528, 7.275, 8.399], [10.144, 5.352, 9.112], [6.28, 6.144, 8.099], [11.298, 10.006, 9.14], [8.427, 6.871, 8.567], [4.66, 3.254, 6.679], [6.164, 5.627, 4.121], [7.498, 1.595, 10.725], [0.59, 8.921, 6.555], [2.828, 10.075, 7.899], [0.919, 3.811, 1.487], [2.08, 3.578, 3.466], [5.126, 8.026, 7.132], [7.057, 1.813, 3.294], [2.778, 7.049, 3.466], [10.4, 3.276, 2.938], [9.001, 8.718, 7.28], [3.668, 6.325, 1.371], [1.711, 2.505, 9.243], [1.78, 6.348, 11.244], [0.055, 8.71, 0.746], [2.435, 9.185, 10.609], [0.025, 9.915, 3.629], [4.951, 9.208, 3.769], [7.588, 2.753, 8.77], [6.524, 6.586, 0.441], [7.428, 10.283, 2.366], [8.566, 2.277, 5.046], [0.188, 5.946, 7.282], [2.642, 10.758, 5.027], [5.831, 11.083, 5.015], [10.008, 11.267, 10.772], [9.156, 4.782, 1.669], [6.582, 4.7, 6.286], [7.476, 3.44, 0.807], [6.78, 9.758, 7.621], [10.07, 6.173, 11.332], [9.799, 1.056, 2.329], [9.908, 0.947, 7.686], [7.74, 6.436, 2.5], [1.549, 5.507, 4.692], [1.304, 2.15, 5.145], [0.682, 1.954, 0.216], [5.116, 1.691, 10.596], [9.608, 8.061, 5.042], [7.638, 1.203, 6.981], [2.458, 9.171, 2.436], [9.761, 3.331, 8.004], [6.366, 4.725, 10.171], [5.101, 4.051, 2.71], [8.295, 7.742, 10.715], [4.375, 3.92, 11.06], [8.888, 4.28, 6.054], [2.507, 4.649, 9.793], [4.829, 10.858, 9.763], [10.466, 5.822, 5.203], [8.977, 8.543, 2.791], [4.208, 2.081, 4.742], [4.929, 9.124, 0.824], [0.915, 3.365, 7.164], [7.397, 9.908, 10.737], [3.936, 1.753, 8.518], [10.566, 1.084, 5.111], [2.782, 4.701, 6.776], [4.707, 7.24, 4.845]]}}, "run_times": ["melt and quenches on learned NEPs in LAMMPS, and an anneal on PET-MAD-S 1.6, 6 runs (97 to 103 atoms): 5,457 to 7,201 s each on 4 vCPUs (AMD EPYC).", "r²SCAN+rVV10 relaxation in VASP, 6 runs (97 to 103 atoms): 247 to 1,250 s each on 16 vCPUs (AMD EPYC, Intel Xeon).", "r²SCAN response to a field in VASP, 4 runs (97 to 103 atoms): 639 to 3,418 s each on 16 vCPUs (AMD EPYC, Intel Xeon).", "r²SCAN response to a field in VASP (again, by damped steps, as the Born charges had missed their sum rule), 2 runs (97 atoms): 4,957 to 10,286 s each on 16 vCPUs (AMD EPYC).", "r²SCAN+rVV10 force constants in VASP, 4 runs (97 to 103 atoms): 548 to 2,031 s each on 16 vCPUs (AMD EPYC).", "r²SCAN+rVV10 elastic constants in VASP, 6 runs (97 to 103 atoms): 821 to 1,655 s each on 16 vCPUs (AMD EPYC).", "HSE06 levels in VASP, 4 runs (97 to 103 atoms): 109 to 131 s each on 16 vCPUs (AMD EPYC).", "r²SCAN optical spectrum in VASP, 4 runs (97 to 103 atoms): 415 to 876 s each on 16 vCPUs (AMD EPYC)."]}